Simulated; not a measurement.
{"formula": "Na8GeAs4", "space_group": "Fd-3m", "property": "point defect", "of": {"defect": "As vacancy"}, "method": {"name": "r²SCAN supercell at one k-point, searched from several starting structures in PBEsol, corrected for its size, and set against HSE06's band edges", "program": "VASP 6.6.1, with our DFT code for the band edges and the permittivity, and pydefect 0.10.1 for the correction", "known_error": "Seven anion vacancies' levels were 0.6 eV from measured ones on average; formation energies were 0.5 eV off for Schottky and Frenkel pairs, nearly all in halides, and a like calculation of neutral oxygen vacancies was 0.8 eV off."}, "notes": ["Charges from +3 to −3 were calculated, in a supercell of 52 atoms whose images lie 9.7 Å apart. There, at one mean-value k-point, away from Γ, VASP relaxed 21 defect structures with PBEsol, and then, with r²SCAN, the best at each charge that the defect held. A relaxation stops, often at its first step in the second functional, once it is predicted to gain under 4 meV more in the first or 8 meV in the second, and that gain is counted. One that runs out of steps may have up to 50 meV left. The size correction (after Kumagai and Oba) uses a static permittivity of 10.3, from our DFT code's perturbation theory with r²SCAN. That functional gives this crystal a direct gap of only 0.44 eV, so the permittivity is a rough one, from a coarse k-mesh that avoids the points of high symmetry."], "caution": "Some of these results are doubtful; see the notes after them.", "values": {"host_band_gap_eV": 0.71, "stable_charges": [2, 1, 0], "transition_levels": [{"charges": "+2/+1", "above_valence_band_eV": 0.13, "below_conduction_band_eV": 0.57}, {"charges": "+1/0", "above_valence_band_eV": 0.69, "below_conduction_band_eV": 0.02, "kind": "shallow donor"}], "formation_energy_with_fermi_level_at_valence_band_top_eV": {"+2": 0.39, "+1": 0.52, "0": 1.2}, "formation_energy_with_fermi_level_in_mid_gap_eV": 0.87, "growth_for_these_energies": {"favours_the_defect": "most", "chemical_potentials_from_elements_at_0_K_eV": {"As": -0.92}, "in_equilibrium_with": ["elemental Ge", "solid Na₃As from the Materials Project"]}, "opposite_growth": {"chemical_potentials_from_elements_at_0_K_eV": {"As": -0.35}, "in_equilibrium_with": ["solid Na₅GeAs₃ from the Materials Project", "solid NaAs from the Materials Project"], "adds_to_formation_energy_eV": 0.56}, "unpaired_electrons": {"+2": 1, "+1": 0}}, "structure": {"origin_choice": 2, "cell": {"a": 13.732}, "sites": [["Na", "16c", 0, 0, 0], ["Na", "48f", 0.3986, 0.125, 0.125], ["Ge", "8a", 0.125, 0.125, 0.125], ["As", "32e", 0.2304, 0.2304, 0.2304]], "relaxed_in": "r²SCAN", "starting_structure": "a guess, made by putting other elements into another crystal's structure, and relaxing or resizing it with learned potentials"}, "ground_state": {"method": "r²SCAN", "program": "our DFT code", "energy_above_hull_meV_per_atom": 0, "magnetic_order": "none"}, "notes_on_the_results": {"notes": ["Aligned by the mean electrostatic potential, HSE06's valence-band top lies 0.22 eV below r²SCAN's, and its conduction-band bottom 0.08 eV above r²SCAN's, whose gap is 0.40 eV with the supercell's settings. Unless it is said below, a deep level stays put while those edges move, so its depth changes by that edge's shift.", "The level (+1/0) is shallow: no deeper state of its electron was found by a search that began in PBEsol, and a hydrogen-like model with a calculated band mass of 0.16 free-electron masses binds it by roughly 0.021 eV.", "At a charge of +2, with one unpaired electron and 74% of the atoms' spin on one Ge and three As, its nearest Ge (at first 2.51 Å away) moves about 0.05 Å outwards, and its 3 nearest Na (at first 3.03 Å away) move about 0.2 Å outwards. At a charge of +1, its nearest Ge (at first 2.51 Å away) moves about 0.2 Å inwards, and its 3 nearest Na (at first 3.03 Å away) move about 0.15 Å outwards.", "That near the valence-band top, and at so high a charge, (+2/+1) may not lie in the gap at all, given the error of the correction for the cell's size. No search was made for a distortion that traps its electron on the host's atoms, and one so light is taken to stay free.", "These numbers aren't settled, and are only for information. With the Fermi level at the valence-band top, the formation energy came out at 0.58 eV at a charge of +3.", "With the Fermi level at the valence-band top, the formation energy is 2.67 eV at a charge of −1, 4.35 eV at −2 and 6.52 eV at −3. By these runs those charges are never stable, and in a larger cell the defect may not keep them.", "The level (+2/+1) lies inside r²SCAN's own valence band, and would leave the gap if it moved with that edge to HSE06's.", "The remaining notes are on the crystal's structure and ground state.", "In r²SCAN, a gap as narrow as this crystal's is often half the real one, or less."]}, "run_times": {"this_property": ["Our DFT code, r²SCAN single point (26 atoms, 16 k-points): 12 s on 4 vCPUs (Intel Xeon).", "Our DFT code, HSE06 single point with band energies (26 atoms, 3×3×3 k-mesh, bands at 1 k-point): 44 s on 32 vCPUs (AMD EPYC).", "Our DFT code, r²SCAN single point with band energies (26 atoms, 3×3×3 k-mesh, bands at 4 k-points): 25 s on 4 vCPUs (Intel Xeon).", "Our DFT code, r²SCAN DFPT permittivity and Born charges with their ground state (26 atoms, 16 k-points): 5.1 min on 16 vCPUs (AMD EPYC).", "Our DFT code, r²SCAN DFPT Γ-point phonons with their ground state (26 atoms, 16 k-points): 27 min on 16 vCPUs (Intel Xeon).", "pydefect, finite-size charge corrections, 26 runs: 2 to 3 s each on 4 vCPUs, summing to 57 s.", "Its runs, timed or not, include those on the perfect crystal, and any on an element, but not those behind its hull of competing phases."]}}